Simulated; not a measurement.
{"formula": "VNi2P3", "space_group": "Pmc2_1", "property": "electric field gradients and quadrupole couplings", "method": {"name": "r²SCAN", "program": "our DFT code", "known_error": "In our tests on 74 crystals, 83 quadrupole couplings of various elements lay typically 10% from the measured ones, and within 25% four times in five, though small ones can be far off."}, "notes": ["The gradients are for atoms at rest. Vzz is the tensor's principal value of largest size. A coupling is the size of eQVzz/h, for the isotope's tabulated quadrupole moment Q (Stone, IAEA, INDC(NDS)-0833, 2021). A site's number counts its element's sites in the structure's order."], "caution": "Some of these results are doubtful; see the notes after them.", "structure": {"cell": {"a": 3.223, "b": 8.72, "c": 5.2}, "sites": [["V", "2a", 0, 0.1091, 0], ["Ni", "2a", 0, 0.2234, 0.4998], ["Ni", "2b", 0.5, 0.4755, 0.5137], ["P", "2a", 0, 0.3798, 0.8316], ["P", "2b", 0.5, 0.0717, 0.6639], ["P", "2b", 0.5, 0.2837, 0.2036]], "relaxed_in": "r²SCAN", "starting_structure": "a calculated one from the Alexandria database"}, "values": {"sites": {"V": {"Vzz_1e21_V_per_m2": 1.12, "asymmetry": 0.58, "Vzz_axis": "along a", "isotope": "51V", "quadrupole_coupling_size_MHz": 1.41, "highest_NQR_line_MHz": 0.292}, "Ni1": {"Vzz_1e21_V_per_m2": 2.32, "asymmetry": 0.59, "isotope": "61Ni", "quadrupole_coupling_size_MHz": 9.1, "highest_NQR_line_MHz": 4.8}, "Ni2": {"Vzz_1e21_V_per_m2": -2.67, "asymmetry": 0.04, "isotope": "61Ni", "quadrupole_coupling_size_MHz": 10.5, "highest_NQR_line_MHz": 5.24}, "P1": {"Vzz_1e21_V_per_m2": -4.85, "asymmetry": 0.06}, "P2": {"Vzz_1e21_V_per_m2": 3.89, "asymmetry": 0.45}, "P3": {"Vzz_1e21_V_per_m2": 5.72, "asymmetry": 0.52}}}, "ground_state": {"method": "r²SCAN", "program": "our DFT code", "energy_above_hull_meV_per_atom": 44, "magnetic_order": "none"}, "notes_on_the_results": {"notes": ["By Löwdin's projections, V's d orbitals hold 4.15 electrons, and dxy + dx²−y² − (dxz + dyz)/2 − dz² is +0.11, with z along the axis of Vzz. These counts move charge from anions to cations, so they compare only between sites with like neighbours, and to about 0.03 electron. A positive imbalance makes Vzz more positive, but uneven p orbitals, which aren't counted, often outweigh it.", "The gradient at Ni1 and Ni2 is less sure than the known error says. In our repeats of gradients over 0.3 × 10²¹ V/m² that passed our other checks, our DFT code's and VASP's sizes differed by over a quarter at 17 of 48 sites of Ni and 12 of 44 of Ir, against 4% of all others.", "At Ni1, Ni2, P1, P2 and P3, a coarser mesh of k-points may change the gradient by up to a quarter, or by 0.04 × 10²¹ V/m² where it is small."]}, "run_times": {"this_property": ["Our DFT code, r²SCAN single point with electric field gradients (12 atoms, 1,260 k-points): 34 s on 16 vCPUs (AMD EPYC).", "Our DFT code, r²SCAN single point with electric field gradients (12 atoms, 616 k-points): 60 s on 4 vCPUs (AMD EPYC).", "Our DFT code, r²SCAN single point (12 atoms, 616 k-points): 78 s on 4 vCPUs (AMD EPYC).", "Together these used 18 vCPU-minutes."]}}